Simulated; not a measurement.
{"material": "amorphous Y₉₃Hf₇ oxide", "nominal_atomic_percent": {"Hf": 2.76, "O": 60.55, "Y": 36.69}, "how_its_cells_were_made": "The learned potential PET-MAD-S 1.6 cooled 6 melts of about 99 atoms (starting temperature 3400 to 4300 K) at 88 to 730 K/ps, with its pressure corrected to DFT's, to 45% of their starting temperature, and then to 300 K in a few ps. VASP, in r²SCAN+rVV10 without spin, then relaxed each glass's atoms and volume at 0 K. Springs kept the hot anions from pairing. So fast a quench leaves more disorder than a real glass has, and the composition may really crystallise or unmix.", "cell": "Number 6 of 6. One cell's values scatter about the glass's.", "atoms_in_the_cell": {"Hf": 3, "O": 60, "Y": 36}, "structure": {"method": "A learned potential's quench, last relaxed in r²SCAN+rVV10 by our DFT code.", "cubic_cell_side_angstrom": 11.17, "positions_angstrom": {"Hf": [[1.88, 6.41, 6.8], [5.93, 0.98, 9.08], [3.03, 1.08, 1.03]], "O": [[5.09, 7.03, 1.93], [9.41, 10.37, 6.43], [1.08, 7.51, 8.31], [4.6, 11.12, 1.85], [4.07, 2.73, 1.62], [9.44, 8.16, 4.53], [1.99, 10.49, 6.98], [10.63, 4.51, 9.7], [6.26, 5.08, 7.45], [9.46, 8.02, 8.1], [6.26, 5.1, 4.33], [0.9, 3.72, 3.77], [8.25, 7.13, 2.26], [10.96, 8.07, 1.14], [7.34, 4.19, 10.16], [6.84, 10.49, 8.12], [10.83, 5.35, 1.38], [9.03, 4.67, 7.32], [1.31, 1.82, 8.46], [3.47, 5.74, 5.53], [7.13, 10.87, 4.85], [8.83, 6.66, 10.61], [1.75, 1.54, 5.49], [2.43, 8.96, 2.92], [0.18, 6.45, 5.55], [3.92, 3.12, 7.12], [6.79, 2.25, 7.77], [7.16, 4.46, 1.67], [9.12, 5.26, 4.21], [4.72, 2.41, 9.87], [6.95, 1.85, 2.24], [4.36, 0.1, 5.49], [10.33, 11.1, 2.37], [9.68, 2.68, 2.27], [1.78, 5.45, 10.86], [5.95, 6.82, 9.35], [2.2, 8.11, 5.61], [9.51, 1.2, 8.18], [6.65, 8.64, 0.14], [9.9, 2.08, 5.36], [6.94, 7.59, 6.48], [1.95, 0.69, 2.61], [1.81, 10.86, 11.12], [3.3, 5.65, 8.34], [6.95, 0.98, 10.69], [4.38, 8.68, 7.59], [9.53, 10.48, 10.84], [5.39, 8.38, 4.28], [4.89, 4.97, 0.16], [1.19, 4.45, 6.95], [4.41, 3.07, 4.22], [3.48, 8.49, 10.48], [9.57, 2.22, 10.79], [4.22, 11.03, 8.97], [2.88, 5.63, 2.43], [0.12, 10.34, 8.7], [0.19, 10.5, 4.76], [1.61, 2.45, 0.15], [7.8, 10.04, 2.23], [7.01, 2.31, 4.94]], "Y": [[2.55, 3.56, 5.26], [3.46, 6.62, 0.34], [0.91, 9.88, 1.7], [3.21, 1.09, 7.35], [0.12, 1.62, 3.62], [0.11, 0.61, 6.82], [5.84, 9.65, 6.12], [5.46, 1.13, 3.71], [5.36, 8.97, 9.53], [6.77, 6.31, 0.36], [9.28, 4.16, 0.53], [7.99, 6.41, 8.24], [2.37, 10.34, 4.8], [7.42, 6.92, 4.36], [6.03, 2.82, 0.48], [9.08, 10.1, 8.69], [8.03, 3.48, 3.46], [10.44, 4.42, 5.76], [8.65, 0.82, 1.15], [3.43, 7.32, 3.86], [9.13, 10.2, 4.09], [8.82, 8.69, 0.76], [2.18, 9.45, 8.89], [4.94, 6.72, 7.02], [8.09, 1.07, 6.35], [8.78, 3.14, 8.84], [1.58, 3.93, 9.14], [10.36, 6.67, 3.08], [5.74, 9.23, 2.08], [5.73, 3.63, 5.99], [10.78, 8.5, 6.36], [5.06, 4.46, 9.13], [1.47, 4.16, 1.59], [0.13, 0.93, 10.15], [4.88, 4.65, 2.65], [11.05, 6.59, 10.37]]}}, "density": {"method": "The volume that VASP's r²SCAN+rVV10 gave after the learned potential's quench.", "known_error": "It was 4% from the measured density (root mean square) in 45 oxide glasses and dense films.", "g_per_cm3": 5.6}, "thermal_conductivity": {"method": "Calculated by the harmonic theory of Allen and Feldman, in r²SCAN+rVV10 without spin, by our plane-wave PAW DFT code. That relaxed the cell's atoms again at its volume, to 0.003 eV/Å, and found its force constants by perturbation theory, at 500 eV and Γ. They were interpolated to 4×4×4 wavevectors, with the long-ranged forces of the Born charges. A mode's diffusivity sums its couplings to the others by the heat flux, and we gave that sum's delta function a Gaussian's standard deviation of 0.99 meV, which is four spacings of the lower half of the modes. The modes have Bose–Einstein statistics, and the structure is frozen at every temperature. Anharmonicity, the long free paths of sound waves, any electrons' heat and a film's interfaces are left out.", "known_error": "It usually reads low, and it failed its check on films. For about 55 bulk oxide glasses at room temperature, it gave a median 0.8 of the measured value, and 0.65 to 1.1 for eight in ten. About a quarter of those were measured as diffusivities, which we multiplied by our own heat capacities. For 19 oxide and nitride films the median was 0.8 too, but that range was 0.5 to 1.6, and it predicted the changes between one laboratory's films no better than assuming none. In–Zn and In–Ga–Zn oxides read 0.45 to 0.75, and no oxide of Hf or Zr could be checked. Other temperatures are nearly unchecked, and the cold values can be much lower still, as Si₃N₄'s was at 100 K.", "at_300_k_w_per_m_k": 0.95, "along_x_y_and_z_at_300_k_w_per_m_k": [0.936, 0.999, 0.916], "by_temperature_w_per_m_k": {"100 K": 0.502, "150 K": 0.69, "200 K": 0.814, "250 K": 0.896, "300 K": 0.95, "400 K": 1.01, "500 K": 1.05, "600 K": 1.07}}, "dielectric_response": {"method": "Perturbation theory in r²SCAN+rVV10 by our DFT code, on a shifted 2×2×2 mesh, with the ions' part from the harmonic modes at Γ. One soft mode can dominate that part in a cell.", "known_error": "These weren't themselves checked against measurements. In 356 oxide cells both constants were a median 2% above those of a method in VASP, whose static constant erred by about 25% against measured oxides. That one was 1.6 to 1.8 times too high for five of nine films with much La or Zr, and only 0.4 to 0.6 of the four highest measured constants, those of Nb₂O₅, SrTa₂O₆, LaLuO₃ and a bismuth borate.", "electronic_dielectric_constant": 4.07, "static_dielectric_constant": 20.9, "mean_born_charges_e": {"Hf": 4.5, "O": -2.46, "Y": 3.73}}, "notes_on_the_results": {"remarks": ["4 of the 6 melts showed Bragg peaks at first, and ended amorphous only when cooled again, faster."]}, "run_times": ["r²SCAN+rVV10 relaxation, perturbation theory with a field and Allen–Feldman sums in our DFT code (99 atoms): 686 s on 16 vCPUs (AMD EPYC)."]}